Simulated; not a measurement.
{"title": "Diffusion of Li through Mo₂C, by Mo vacancies", "series": ["Guests in Mo₂C, on the Mo site", "Li in conducting carbides, on a metal's site"], "method": "Plane-wave PAW DFT in our DFT code, in a neutral periodic cell of the ideal crystal, of fixed size, at 0 K, with no zero-point energy or spin–orbit coupling. The learned potential PET-OMat-S 1.0 proposed starting structures, and gives none of the values. r²SCAN relaxed them with quicker settings: a 2×2×2 k-mesh, a smearing of 0.2 eV, coarser grids, larger cores for a host's late metals, and plane waves that fade out around 390 eV. r²SCAN's energies are single points at those structures, on a 6×6×5 mesh (interpolated from a coarser one) with that cutoff at 450 eV and a search for lower electronic and magnetic states, and are extrapolated from a smearing of 0.1 eV to none. PBEsol, RPBE and optB86b-vdW gave single points on the coarse mesh, with spin only where r²SCAN has moments and with those structures stretched to each one's own lattice, and take r²SCAN's correction for the mesh.", "search": "The potential found 50 forms and tried 184 paths between them. r²SCAN then made 27 relaxations, screened the saddles that could matter by single points, and made 23 climbing-image elastic bands, from bent starts. No saddle's vibrations were calculated. The search allows one vacancy, within 5.6 Å of the guest, and at most one host atom on a wrong site, so it leaves out clusters of vacancies. This is diffusion through the perfect lattice, while in a real film grain boundaries are often much faster.", "definitions": "The migration barrier is the highest saddle of the lowest path found on which the guest can travel without end, over the defect's lowest form. The pair has to travel as a whole, so the vacancy must also get round the guest, or leave it and come back. A binding energy is positive where the two attract. The activation energies are the highest saddle over the lone guest on its site, with and without the cost of making the vacancy, and hold at low temperature while few guests are paired. But where a vacancy costs less than the binding energy, most guests on these sites are paired in equilibrium, so the one with equilibrium vacancies counts from the pair, and equals the migration barrier. Clusters aren't allowed for. A guest that prefers another sort of site has to pay that difference too. A removed host atom goes to a reservoir at either of two limits. Each is where the host meets that pure element (body-centred cubic Mo; diamond) or, if that comes first, where the other element's vacancies cost nothing. Each method has its own limits, which are named as in r²SCAN. These are outer bounds, which ignore antisites, the host's other compounds and any that the guest would form. A relaxation volume is by how much the defect would swell the crystal at a fixed shape (which the bulk modulus also assumes), and directions are on the conventional cell's three axes.", "known_errors": "Against measurements, the main method's activation energies with equilibrium vacancies, taken at a pure element's chemical potential or midway between the two and not at these records' narrower limits, were 51% off on average (2.25 eV, and at worst 101% too high, for Mo in MoSi₂) for 10 cases in TiC, ZrC, NbC, NiAl, MoSi₂, TiSi₂, CoSi₂ and TiN, and 9 were too high. That misses our mark for the values. The other functionals erred alike. The cell's size and the search's limits explain a part. The rest, which wasn't tested, is probably that real samples are off stoichiometry, and diffuse by clusters of defects or along boundaries. So diffusion in a real film may be many decades faster. The barrier wasn't checked apart from the other terms. In tests, a final mesh 1.6 times as dense moved 9 barriers by 0.01 eV on average (0.4% of their size, and 0.03 eV at most), and 21 vacancies' formation energies by 0.03 eV on average (1.4% of their size, and 0.13 eV at most). Cells of twice the size moved 14 barriers by 0.09 eV on average (3.0% of their size, and 0.39 eV at most), and 12 vacancies' formation energies by 0.07 eV on average (2.3% of their size, and 0.29 eV at most). VASP in our DFT code's place moved 7 barriers by 0.01 eV on average (0.3% of their size, and 0.02 eV at most), and 4 vacancies' formation energies by 0.01 eV on average (0.3% of their size, and 0.02 eV at most). The search can miss a lower path or form. Of 53 routes that a test searched again, twice as hard and with other potentials, 4 ended with a saddle or a resting form over 0.1 eV lower, and 2 with one that much higher, by up to 23% of the barrier. Binding energies are less sure in proportion. The denser mesh moved 7 of them by 0.03 eV on average (9% of their size, and 0.06 eV at most), and the larger cells moved 10 by 0.04 eV (10%, and 0.14 eV at most).", "host": {"name": "Mo₂C", "structure": "anti-α-PbO₂ type", "space_group": "Pbcn (60)", "r²SCAN lattice constants, Å": [4.725, 6.052, 5.209], "r²SCAN bulk modulus, GPa": 308, "supercell": "144 sites, at least 12.05 Å from their images", "formation energy, eV per atom": {"r²SCAN": -0.17, "PBEsol": -0.2, "RPBE": -0.18, "optB86b-vdW": -0.19}, "r²SCAN mean Bader charges, e": {"Mo": 0.8, "C": -1.61}, "r²SCAN chemical potentials, in eV from the pure elements'": {"Mo-rich": {"Mo": 0.0, "C": -0.51}, "C-rich": {"Mo": -0.25, "C": 0.0}}}, "values": {"migration barrier, eV": {"r²SCAN": 2.96, "PBEsol": 3.04, "RPBE": 2.85, "optB86b-vdW": 2.91}, "vacancy's formation energy, eV": {"against pure Mo": {"r²SCAN": 2.52, "PBEsol": 2.93, "RPBE": 2.46, "optB86b-vdW": 2.77}, "Mo-rich": {"r²SCAN": 2.52, "PBEsol": 2.93, "RPBE": 2.46, "optB86b-vdW": 2.77}, "C-rich": {"r²SCAN": 2.27, "PBEsol": 2.63, "RPBE": 2.19, "optB86b-vdW": 2.49}}, "activation energy with equilibrium vacancies, eV": {"Mo-rich": {"r²SCAN": 5.13, "PBEsol": 5.63, "RPBE": 4.99, "optB86b-vdW": 5.36}, "C-rich": {"r²SCAN": 4.88, "PBEsol": 5.33, "RPBE": 4.72, "optB86b-vdW": 5.08}}, "binding energy of the lowest pair, eV": {"r²SCAN": 0.35, "PBEsol": 0.34, "RPBE": 0.32, "optB86b-vdW": 0.32}, "activation energy at a fixed concentration of vacancies, eV": {"r²SCAN": 2.61, "PBEsol": 2.7, "RPBE": 2.53, "optB86b-vdW": 2.59}, "r²SCAN binding energy of a pair 5.58 Å apart, partly with the quicker settings, eV": -0.01, "the path's highest hop that moves the guest": {"in which": "the guest moves 2.94 Å", "its top over the lowest pair, eV": {"r²SCAN": 1.4, "PBEsol": 1.39, "RPBE": 1.3, "optB86b-vdW": 1.35}}, "directions": "That barrier is for travel along [1 0 0] or any equivalent. A vacancy that goes further than 5.6 Å from the guest wasn't tried, and might open more directions at that barrier.", "migration barrier within the (0 1 0) plane or any equivalent (an upper bound), eV": {"r²SCAN": 3.02, "PBEsol": 3.17, "RPBE": 2.97, "optB86b-vdW": 3.03}, "migration barrier in all three dimensions (an upper bound), eV": {"r²SCAN": 3.03, "PBEsol": 3.17, "RPBE": 2.97, "optB86b-vdW": 3.03}, "agreement": "r²SCAN, PBEsol, RPBE and optB86b-vdW put the migration barrier from 2.85 to 3.04 eV, a spread of 6% of r²SCAN's value."}, "rates": {"about": "Each is log₁₀ of a rate in s⁻¹, as ν exp(−E/kT) with that functional's energy. ν is 3.8 THz, the frequency in a sine-shaped well of the limiting hop's r²SCAN height, length and mass. That leaves out the entropy and the number of equivalent hops, which can add two or more decades, and an error of 0.1 eV is 0.75 decades at 400 °C.", "one pair's passages over the highest saddle": {"100 °C": {"r²SCAN": -27.4, "PBEsol": -28.5, "RPBE": -25.9, "optB86b-vdW": -26.8}, "400 °C": {"r²SCAN": -9.6, "PBEsol": -10.2, "RPBE": -8.7, "optB86b-vdW": -9.2}, "800 °C": {"r²SCAN": -1.3, "PBEsol": -1.7, "RPBE": -0.8, "optB86b-vdW": -1.1}}}, "the lowest form, in r²SCAN": {"form": "The guest is on a site of Mo, 0.05 Å from its centre. Empty site: Mo (2.8 Å from the guest).", "guest's nearest atoms' distances, Å": {"C": [2.08, 2.09, 2.09]}, "guest's Bader charge, e": 0.86, "guest's Bader volume, Å³": 3.1, "guest's moment, μB": 0.0, "relaxation volume, Å³": -6.2, "atoms around the guest (x y z from it, Å)": "C -1.19 -0.05 1.71; C 1.15 -1.51 -0.87; C -1.21 1.45 -0.90; Mo -2.39 1.42 0.82; Mo 2.29 0.00 -1.81; Mo -0.01 1.42 2.60; Mo -2.38 -1.56 0.85; Mo 2.37 -1.61 0.79; Mo -0.04 1.45 -2.60; Mo -0.09 3.02 0.03; Mo -0.03 -3.04 -0.03; Mo -2.46 0.05 -1.79; Mo -0.03 -1.60 -2.60; Mo -0.09 -1.59 2.62"}, "the highest saddle, in r²SCAN": {"on a hop in which": "an atom of Mo moves 2.88 Å", "that atom's nearest atoms' distances, Å": {"C": [2.01, 2.13], "Mo": [2.56, 2.61]}, "guest's nearest atoms' distances, Å": {"C": [2.09, 2.11, 2.12]}, "guest's Bader charge, e": 0.86, "guest's Bader volume, Å³": 3.0, "guest's moment, μB": 0.0, "relaxation volume, Å³": -3.4, "atoms around the guest (x y z from it, Å)": "C 1.15 -1.55 -0.79; C -1.22 -0.04 1.72; C -1.26 1.46 -0.89; Mo 1.49 -0.46 -2.44; Mo -2.40 1.45 0.84; Mo 2.38 1.51 0.84; Mo -0.04 1.42 2.61; Mo -2.39 -1.55 0.87; Mo 2.37 -1.64 0.84; Mo -0.06 -3.01 0.02; Mo -0.10 3.02 -0.01; Mo -0.15 1.56 -2.62; Mo -2.46 0.05 -1.83; Mo -0.12 -1.57 2.66"}, "path": {"about": "Energies here are r²SCAN's with the quicker settings, over form A, which is the lowest with the final ones. These hops can be repeated without end, and each round advances the guest by 4.72 Å along [1 0 0] on average.", "forms": {"A": {"energy, eV": 0.0, "form": "The guest is on a site of Mo, 0.05 Å from its centre. Empty site: Mo (2.8 Å from the guest)."}, "B": {"energy, eV": 0.34, "form": "The guest is on a site of Mo, 0.03 Å from its centre. Empty site: Mo (5.2 Å from the guest)."}, "C": {"energy, eV": 0.38, "form": "The guest is on a site of Mo, 0.03 Å from its centre. Empty site: Mo (5.2 Å from the guest)."}, "D": {"energy, eV": 0.55, "form": "The guest is on a site of Mo, 0.02 Å from its centre. Empty site: Mo (3.0 Å from the guest)."}, "E": {"energy, eV": 0.69, "form": "The guest is on a site of Mo, 0.08 Å from its centre. Empty site: Mo (2.8 Å from the guest)."}, "F": {"energy, eV": 0.58, "form": "The guest is on a site of Mo, 0.06 Å from its centre. Empty site: Mo (3.0 Å from the guest)."}}, "hops": [{"from": "B", "to": "C", "in which": "an atom of Mo moves 2.89 Å", "top, eV": 2.73}, {"from": "C", "to": "D", "in which": "an atom of Mo moves 2.84 Å", "top, eV": 2.88}, {"from": "D", "to": "E", "in which": "an atom of Mo moves 2.88 Å", "top, eV": 2.93}, {"from": "E", "to": "E", "in which": "the guest moves 2.78 Å", "top, eV": 1.29}, {"from": "E", "to": "D", "in which": "an atom of Mo moves 2.88 Å", "top, eV": 2.93}, {"from": "D", "to": "F", "in which": "an atom of Mo moves 2.97 Å", "top, eV": 2.85}, {"from": "F", "to": "F", "in which": "the guest moves 2.94 Å", "top, eV": 1.4}, {"from": "F", "to": "D", "in which": "an atom of Mo moves 2.97 Å", "top, eV": 2.85}, {"from": "D", "to": "C", "in which": "an atom of Mo moves 2.84 Å", "top, eV": 2.88}, {"from": "C", "to": "B", "in which": "an atom of Mo moves 2.89 Å", "top, eV": 2.73}]}, "run_times": ["r²SCAN relaxation of the perfect supercell, in our DFT code (144 atoms): 133 s on 16 vCPUs (AMD EPYC).", "r²SCAN single points at the full cutoff, on the fine mesh with a search for lower electronic states, and on the coarse mesh, in our DFT code, 12 runs (143 to 144 atoms): 559 to 1,204 s each on 32 vCPUs (AMD EPYC, AMD EPYC 9755).", "single points in PBEsol, RPBE, optB86b-vdW, in our DFT code, 3 runs (143 to 144 atoms): 348 to 538 s each on 8 vCPUs (AMD EPYC, Intel Xeon).", "relaxations of a reference crystal or molecule in each functional, in our DFT code, 8 runs (1 to 12 atoms): 5 to 66 s each on 8 vCPUs (AMD EPYC, Intel Xeon).", "a search for forms and paths with the learned potential PET-OMat-S 1.0, which only proposes structures (143 atoms): 1,452 s on 8 vCPUs (AMD EPYC).", "a stretch of the search for the lowest path, which is many r²SCAN relaxations and elastic bands, in our DFT code, 9 runs (143 atoms): 2,354 to 3,379 s each on 16 vCPUs (AMD EPYC, Intel Xeon).", "single points in PBEsol, RPBE, optB86b-vdW, in our DFT code (143 atoms): 59 s on one H100.", "a search for single sites' forms with the learned potential PET-OMat-S 1.0, which only proposes structures, 2 runs (143 to 144 atoms): 70 to 343 s each on 4 vCPUs (Intel Xeon).", "r²SCAN relaxations of one site, in our DFT code, 2 runs (143 to 144 atoms): 204 to 1,645 s each on 8 vCPUs (AMD EPYC, Intel Xeon)."]}